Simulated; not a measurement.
{"material": "Pnma Co₂Si(001) on I23 Bi₁₂SiO₂₀(110)", "family": "metals on semiconductors and insulators", "design": {"substrate": "Bi12SiO20", "film": "Co2Si", "fit": 1}, "method": "One abrupt interface between two stoichiometric slabs in vacuum, at 0 K, with the film strained to the substrate. Indices are on the axes of each space group's standard setting. Each crystal was relaxed beforehand in r²SCAN+rVV10 in VASP. The learned potential PET-MAD ranked its faces and endings, and with D3 chose the arrangement, and but for magnetic metals and some other magnets set the film's thinning and inner displacements and each slab's far face, which DFT holds as they are. r²SCAN+rVV10 in our DFT code (PAW, 480 eV, dipole correction) relaxed up to 6 Å on each side of the interface, and the same atoms of each slab alone, for up to three pairs of endings. The values are those of the pair with the highest work of separation less the cost of its two cuts, which is the potential's less what the bare slabs gain in DFT. Band edges are those of the unstrained bulk crystals in HSE06, plus any spin–orbit shift from r²SCAN in VASP, lined up by the atoms' potentials in each slab's middle, and followed to the interface along any field there.", "check_against_measurements": {"summary": "The barriers were compared with published measurements on 249 pairs, whatever face was measured and with a pair's two barriers related by its measured gap, and were 0.45 eV off for electrons and 0.53 for holes (root mean square), with the largest misses on wide gaps. Their differences between two substrates under one metal beat predicting none, though for electrons only narrowly without the gaps of over 5 eV, but those between two metals on one substrate didn't: they were 0.44 eV off against 0.38, though 70% of those measured at 0.2 eV or more had the right sign. The works were compared with those of 62 pairs, mostly from liquid drops on ceramics or glass and then raised by 28% (the median by which the solid metals' calculated surface energies exceed their liquids' measured surface tensions), and were 0.76 J/m² too high on average, most of all on nitrides, SiC and diamond, and their differences were worse than predicting none (1.04 against 0.54 J/m²). The dipole is unchecked. Where two metals' barriers were calculated to differ by 0.65 eV or more, the measured difference was typically a third of that, so a ranking of metals is the calculation's, and may not hold in real contacts. The 25 electron barriers that were calculated at 0.6 eV or less, with 1.5 eV or more for holes, were 0.5 eV too low on average. About a fifth of the library was added after this comparison: most of its magnets, ordered alloys and semimetals, every crystal of over 24 atoms, and those with Pr, Nd or a noble gas. Eleven electron barriers with those metals, seven of them Cr's, were then 0.77 eV off, or 0.43 without Cr on BN, which was 2.2 eV too low. Three more were stopped unfinished.", "properties": {"electron barrier": {"bar": "missed, with an error in a change of substrate of 0.63 eV, against a bar of 0.40 and 1.31 for predicting no change", "least_change_taken_as_resolved": "0.65 eV"}, "hole barrier": {"bar": "missed, with an error in a change of substrate of 0.80 eV, against a bar of 0.40 and 1.71 for predicting no change", "least_change_taken_as_resolved": "0.8 eV"}}, "failed": {"a barrier's change between two metals on one substrate": "an error of 0.44 eV, against a bar of 0.40 and 0.38 for predicting no change", "work of separation": "an error in a change of 1.04 J/m², against a bar of 0.45 and 0.54 for predicting no change"}}, "warnings": ["Co₂Si is taken to have no magnetic order, and so has no spin here, whether or not r²SCAN would give it a moment.", "Only those faces of Bi₁₂SiO₂₀ that have small cells were tried, so it may have one of lower energy.", "Nothing tests how far the two crystals would react in time, or whether this interface could be grown. Other faces, endings or oxygen contents can give very different values."], "caution": "Some of these results are doubtful; see the notes after them.", "substrate": {"formula": "Bi12SiO20", "space_group": "I23", "lattice_lengths_A": [10.07, 10.07, 10.07], "face": "(110)", "cells_in_the_ending": 1, "outer_planes_before_relaxing": "Bi, O₄ at 0.9 Å, Bi₂ at 1.3 Å, O₂ at 1.9 Å (the cut goes through a plane of Bi₂, and leaves it partly filled, with Bi)", "on_the_relaxed_bare_face": "each element's outermost atom lies at a depth of 0.0 Å for Bi, 0.3 Å for O and 3.3 Å for Si", "r2scan_rvv10_gap_without_spin_orbit_coupling_eV": 2.82, "spin_orbit_coupling_included": true, "bare_ionisation_energy_eV": 6.19}, "film": {"formula": "Co2Si", "space_group": "Pnma", "lattice_lengths_A": [4.798, 3.659, 6.982], "face": "(001)", "cells_in_the_ending": 1, "outer_planes_before_relaxing": "CoSi, Co at 1.1 Å, Co at 1.5 Å, CoSi at 2.4 Å", "on_the_relaxed_bare_face": "each element's outermost atom lies at a depth of 0.0 Å for Co and 0.2 Å for Si", "note": "The lattice lengths are the unstrained crystal's, and the bare levels the strained film's.", "bare_work_function_eV": 4.69}, "fit": "4 cells of Co₂Si(001) on 1 of Bi₁₂SiO₂₀(110), with [1-20] along [1-1-1], in 71.7 Å² and 195 atoms; the film is strained by +5.0% and −2.7% in the plane and −0.2% along its normal", "values": {"hole_barrier_eV": 2.12, "work_of_separation_J_per_m2": 1.75, "shortest_distance_across_A": 1.69, "interface_dipole_eV": 0.62}, "standard_errors": {}, "definitions": {"hole_barrier_eV": "The Fermi level less the substrate's valence edge.", "work_of_separation_J_per_m2": "The energy to part the interface into two relaxed slabs, with the film still strained.", "shortest_distance_across_A": "The shortest distance between an atom of the substrate and one of the film.", "interface_dipole_eV": "How far joining raises the film's levels against the substrate's, from where a common vacuum level puts them."}, "search": ["the learned potential PET-MAD, with D3's dispersion, relaxed 32 placings, and has a work of separation of 1.83 J/m² for this one", "Bi₁₂SiO₂₀ ends, before relaxing and in one cell of its face, in Bi, O₄ at 0.9 Å, Bi₂ at 1.3 Å, O₂ at 1.9 Å (the cut goes through a plane of Bi₂, and leaves it partly filled, with Bi)", "Co₂Si ends, before relaxing and in one cell of its face, in CoSi, Co at 1.1 Å, Co at 1.5 Å, CoSi at 2.4 Å"], "bonding": "shortest distance across 1.69 Å (Si–O, the film's atom first); contacts within 1.17 times their covalent radii and 0.7 Å of both atoms' shortest: Si–O 4.2 per nm² at 1.69–1.70 Å, Co–O 5.6 per nm² at 1.86–1.96 Å, Co–Bi 7.0 per nm² at 2.40–3.02 Å", "structure": {"cell_A": [[8.721, 0.0, 0.0], [-2.907, 8.222, 0.0], [0.0, 0.0, 48.0]], "symbols": "Bi O O O O Bi Bi O O O Bi Bi Bi O Si O O O O O Bi Bi Bi O O O Bi Bi O O O O Bi Bi O O O O Bi Bi O O O Bi Bi Bi O Si O O O O O Bi Bi Bi O O O Bi Bi O O O O Bi Bi O O O O Bi Bi O O O Bi Bi Bi O Si O O O O O Bi Bi Bi O O O Bi Bi O O O O Bi Co Si Co Co Si Co Co Si Co Co Si Co Co Si Co Co Si Co Co Si Co Co Si Co Co Si Co Co Si Co Co Si Co Co Si Co Co Si Co Co Si Co Co Si Co Co Si Co Co Si Co Co Si Co Co Si Co Co Si Co Co Si Co Co Si Co Co Si Co Co Si Co Co Si Co Co Si Co Co Si Co Co Si Co Co Si Co Co Si Co Co Si Co Co Si Co", "substrate_atoms": 99, "positions_from_the_learned_potential_A": [[3.47, 3.19, 6.58], [1.59, 1.89, 6.87], [2.06, 4.57, 7.17], [1.92, 7.92, 7.26], [-1.05, 3.58, 7.39], [2.67, 0.12, 7.73], [6.58, 5.4, 7.77], [4.86, 4.26, 7.92], [3.65, 1.93, 8.37], [5.26, 7.29, 8.63], [0.71, 3.27, 8.38], [2.71, 6.47, 8.5], [5.87, 1.79, 8.86], [0.63, 5.91, 9.02], [5.8, 8.16, 9.89], [2.39, 8.22, 9.96], [6.92, 5.02, 9.86], [1.66, 0.06, 9.79], [8.1, 1.47, 9.9], [5.29, 2.65, 10.73], [-0.1, 6.06, 10.95], [5.06, 4.82, 11.02], [2.81, 2.0, 11.26], [5.4, 7.44, 11.31], [0.61, 4.08, 11.52], [2.28, 6.17, 11.77], [2.86, 8.16, 12.07], [-0.75, 2.69, 12.27], [3.64, 0.46, 12.42], [6.44, 4.75, 12.61], [3.53, 3.5, 12.66], [1.15, 1.62, 12.71], [-1.99, 7.75, 13.41], [2.15, 4.82, 13.51], [4.05, 5.73, 14.21], [7.94, 0.39, 14.27], [-0.58, 3.54, 14.32], [2.13, 7.7, 14.51], [5.69, 4.3, 14.65], [3.83, 1.31, 14.86], [2.13, 0.14, 15.18], [6.55, 6.06, 15.37], [2.36, 3.33, 15.68], [3.83, 7.39, 15.68], [-0.04, 2.27, 15.88], [-0.04, 6.02, 16.0], [6.55, 1.7, 16.16], [2.91, 4.11, 17.02], [-0.53, 4.11, 17.02], [4.05, 0.87, 17.02], [4.56, 4.11, 17.02], [2.36, 5.67, 17.02], [-0.58, 6.74, 17.89], [5.69, 1.96, 18.05], [2.15, 0.71, 18.16], [5.69, 6.07, 18.37], [2.36, 3.33, 18.37], [3.53, 8.19, 18.68], [-0.58, 2.05, 18.87], [-0.04, 4.04, 19.19], [2.15, 6.8, 19.39], [6.55, 4.57, 19.54], [3.53, 0.64, 19.73], [-2.28, 7.62, 19.78], [4.05, 5.73, 19.83], [3.83, 3.64, 20.53], [7.97, 0.71, 20.63], [1.15, 1.62, 21.33], [2.13, 4.5, 21.39], [2.33, 7.65, 21.44], [-0.78, 3.58, 21.63], [2.78, 0.19, 21.77], [6.73, 5.42, 21.98], [5.04, 4.23, 22.28], [3.58, 2.01, 22.5], [5.27, 7.38, 22.85], [1.0, 3.31, 22.76], [2.77, 6.57, 23.19], [5.55, 2.11, 23.31], [0.68, 5.8, 23.26], [-2.77, 8.01, 24.18], [4.91, 0.15, 24.27], [6.82, 4.89, 24.25], [-1.12, 8.0, 24.08], [-0.36, 1.34, 24.31], [4.86, 2.85, 25.19], [-0.34, 6.06, 25.05], [5.18, 5.0, 26.03], [3.42, 1.23, 25.88], [5.64, 7.15, 25.54], [0.77, 3.84, 25.45], [3.13, 5.88, 25.86], [3.65, 8.01, 27.09], [-0.47, 2.35, 26.24], [1.1, 7.75, 27.16], [-1.34, 4.32, 27.56], [4.03, 2.11, 27.93], [1.29, 1.38, 27.16], [1.73, 4.81, 27.27], [-0.41, 2.1, 41.42], [6.94, 0.16, 41.24], [-1.09, 4.21, 40.5], [6.15, 2.12, 40.12], [-0.41, 2.09, 39.24], [3.87, 8.15, 38.97], [7.27, 3.7, 38.13], [5.7, 1.48, 37.82], [7.86, 1.45, 37.05], [3.5, 7.62, 36.58], [7.14, 3.52, 35.85], [5.81, 1.63, 35.55], [-0.49, 1.98, 34.65], [6.9, 0.09, 34.34], [-1.08, 4.21, 33.61], [6.18, 2.16, 33.12], [-0.38, 2.11, 32.36], [3.84, 8.13, 32.08], [7.34, 3.7, 31.21], [5.69, 1.45, 30.93], [7.85, 1.47, 29.94], [3.36, 7.64, 29.64], [7.04, 3.46, 28.98], [5.66, 1.72, 28.73], [2.5, 0.04, 41.42], [-1.78, 6.33, 41.24], [1.81, 2.16, 40.5], [0.34, 0.07, 40.12], [2.5, 0.04, 39.24], [-1.95, 6.09, 38.97], [1.45, 1.65, 38.13], [5.7, 7.65, 37.82], [-0.87, 7.61, 37.05], [6.41, 5.56, 36.58], [1.32, 1.46, 35.85], [5.81, 7.8, 35.55], [-0.49, 8.15, 34.65], [-1.82, 6.26, 34.34], [1.82, 2.15, 33.6], [0.36, 0.12, 33.15], [2.52, 0.07, 32.37], [-1.92, 6.12, 32.1], [1.41, 1.59, 31.17], [5.69, 7.72, 30.95], [-0.89, 7.61, 30.06], [6.39, 5.56, 29.86], [1.18, 1.22, 28.84], [5.66, 7.46, 28.76], [5.41, 4.15, 41.42], [4.03, 2.22, 41.24], [4.72, 6.27, 40.5], [3.24, 4.18, 40.12], [5.4, 4.15, 39.24], [3.87, 1.98, 38.97], [4.36, 5.76, 38.13], [2.79, 3.54, 37.82], [4.95, 3.5, 37.05], [3.5, 1.45, 36.58], [4.23, 5.57, 35.85], [2.9, 3.69, 35.55], [5.32, 4.04, 34.65], [3.99, 2.15, 34.34], [4.73, 6.28, 33.63], [3.29, 4.21, 33.13], [5.5, 4.26, 32.42], [3.83, 1.94, 32.07], [4.33, 5.78, 31.26], [2.79, 3.54, 30.91], [5.03, 3.56, 30.27], [3.43, 1.43, 29.65], [4.28, 5.54, 29.04], [3.22, 3.61, 28.7], [2.5, 6.21, 41.42], [1.13, 4.27, 41.24], [4.72, 0.1, 40.5], [0.34, 6.24, 40.12], [2.5, 6.2, 39.24], [0.96, 4.03, 38.97], [1.45, 7.81, 38.13], [-0.12, 5.59, 37.82], [2.04, 5.56, 37.05], [0.59, 3.51, 36.58], [1.32, 7.63, 35.85], [-0.01, 5.74, 35.55], [2.42, 6.09, 34.65], [1.09, 4.2, 34.34], [4.72, 0.1, 33.6], [0.36, 6.27, 33.14], [2.5, 6.24, 32.38], [0.97, 4.02, 32.08], [1.41, 7.77, 31.17], [-0.07, 5.62, 30.92], [2.04, 5.57, 30.04], [0.68, 3.43, 29.69], [1.07, 7.51, 28.84], [-0.27, 5.57, 28.67]], "relaxed_positions_A": [[3.47, 3.19, 6.58], [1.59, 1.89, 6.87], [2.06, 4.57, 7.17], [1.92, 7.92, 7.26], [-1.05, 3.58, 7.39], [2.67, 0.12, 7.73], [6.58, 5.4, 7.77], [4.86, 4.26, 7.92], [3.65, 1.93, 8.37], [5.26, 7.29, 8.63], [0.71, 3.27, 8.38], [2.71, 6.47, 8.5], [5.87, 1.79, 8.86], [0.63, 5.91, 9.02], [5.8, 8.16, 9.89], [2.39, 8.22, 9.96], [6.92, 5.02, 9.86], [1.66, 0.06, 9.79], [8.1, 1.47, 9.9], [5.29, 2.65, 10.73], [-0.1, 6.06, 10.95], [5.06, 4.82, 11.02], [2.81, 2.0, 11.26], [5.4, 7.44, 11.31], [0.61, 4.08, 11.52], [2.28, 6.17, 11.77], [2.86, 8.16, 12.07], [-0.75, 2.69, 12.27], [3.64, 0.46, 12.42], [6.44, 4.75, 12.61], [3.53, 3.5, 12.66], [1.15, 1.62, 12.71], [-1.99, 7.75, 13.41], [2.15, 4.82, 13.51], [4.05, 5.73, 14.21], [7.94, 0.39, 14.27], [-0.58, 3.54, 14.32], [2.13, 7.7, 14.51], [5.69, 4.3, 14.65], [3.83, 1.31, 14.86], [2.13, 0.14, 15.18], [6.55, 6.06, 15.37], [2.36, 3.33, 15.68], [3.83, 7.39, 15.68], [-0.04, 2.27, 15.88], [-0.04, 6.02, 16.0], [6.55, 1.7, 16.16], [2.91, 4.11, 17.02], [-0.53, 4.11, 17.02], [4.05, 0.87, 17.02], [4.56, 4.11, 17.02], [2.36, 5.67, 17.02], [-0.58, 6.74, 17.89], [5.69, 1.96, 18.05], [2.15, 0.71, 18.16], [5.69, 6.07, 18.37], [2.36, 3.33, 18.37], [3.53, 8.19, 18.68], [-0.58, 2.05, 18.87], [-0.04, 4.04, 19.19], [2.15, 6.8, 19.39], [6.55, 4.57, 19.54], [3.53, 0.64, 19.73], [-2.28, 7.62, 19.78], [4.05, 5.73, 19.83], [3.83, 3.64, 20.53], [7.97, 0.71, 20.63], [1.15, 1.62, 21.33], [2.13, 4.5, 21.39], [2.33, 7.65, 21.44], [-0.78, 3.58, 21.63], [2.78, 0.19, 21.77], [6.73, 5.42, 21.98], [5.05, 4.22, 22.27], [3.58, 2.0, 22.5], [5.3, 7.4, 22.76], [0.99, 3.31, 22.76], [2.77, 6.54, 23.19], [5.57, 2.05, 23.27], [0.67, 5.81, 23.27], [-2.78, 8.02, 24.12], [4.9, 0.13, 24.28], [6.83, 4.88, 24.23], [-1.13, 8.01, 24.06], [-0.38, 1.35, 24.27], [4.99, 2.79, 25.18], [-0.36, 6.1, 25.05], [5.2, 4.97, 25.95], [3.5, 1.25, 25.91], [5.6, 7.11, 25.44], [0.74, 3.9, 25.48], [3.17, 5.5, 25.54], [3.78, 8.15, 27.31], [-0.5, 2.4, 26.19], [1.08, 7.76, 27.2], [-1.19, 4.27, 27.66], [4.02, 2.18, 27.96], [1.26, 1.51, 27.18], [1.83, 4.86, 27.18], [-0.43, 2.07, 41.52], [6.92, 0.13, 41.34], [-1.12, 4.18, 40.6], [6.13, 2.1, 40.22], [-0.44, 2.06, 39.34], [3.84, 8.12, 39.06], [7.24, 3.68, 38.22], [5.67, 1.45, 37.92], [7.83, 1.42, 37.14], [3.47, 7.59, 36.67], [7.11, 3.49, 35.95], [5.78, 1.6, 35.64], [-0.52, 1.95, 34.74], [6.87, 0.06, 34.44], [-1.12, 4.17, 33.7], [6.14, 2.12, 33.21], [-0.41, 2.06, 32.44], [3.81, 8.11, 32.18], [7.32, 3.64, 31.3], [5.67, 1.45, 31.0], [7.86, 1.47, 30.01], [3.36, 7.62, 29.76], [7.0, 3.42, 29.04], [5.61, 1.7, 28.81], [2.48, 0.02, 41.52], [-1.8, 6.3, 41.34], [1.79, 2.13, 40.6], [0.31, 0.04, 40.22], [2.47, 0.01, 39.34], [-1.97, 6.06, 39.06], [1.43, 1.62, 38.22], [5.67, 7.62, 37.92], [-0.89, 7.59, 37.14], [6.38, 5.53, 36.67], [1.3, 1.43, 35.95], [5.78, 7.77, 35.64], [-0.52, 8.12, 34.74], [-1.85, 6.23, 34.44], [1.78, 2.11, 33.68], [0.33, 0.07, 33.23], [2.5, 0.05, 32.45], [-1.95, 6.09, 32.18], [1.4, 1.56, 31.21], [5.68, 7.71, 31.04], [-0.87, 7.59, 30.09], [6.43, 5.52, 29.93], [1.14, 1.2, 28.84], [5.68, 7.47, 28.88], [5.38, 4.13, 41.52], [4.01, 2.19, 41.34], [4.7, 6.24, 40.6], [3.22, 4.15, 40.22], [5.38, 4.12, 39.34], [3.84, 1.95, 39.06], [4.34, 5.73, 38.22], [2.77, 3.51, 37.92], [4.92, 3.48, 37.14], [3.47, 1.42, 36.67], [4.21, 5.54, 35.95], [2.88, 3.66, 35.64], [5.3, 4.01, 34.74], [3.97, 2.12, 34.44], [4.7, 6.23, 33.71], [3.25, 4.17, 33.2], [5.47, 4.22, 32.49], [3.81, 1.92, 32.16], [4.32, 5.78, 31.32], [2.77, 3.52, 30.96], [5.01, 3.56, 30.35], [3.4, 1.47, 29.69], [4.3, 5.53, 29.1], [3.18, 3.63, 28.74], [2.48, 6.18, 41.52], [1.1, 4.24, 41.34], [4.7, 0.07, 40.6], [0.31, 6.21, 40.22], [2.47, 6.18, 39.34], [0.94, 4.01, 39.06], [1.43, 7.79, 38.22], [-0.14, 5.56, 37.92], [2.02, 5.53, 37.14], [0.57, 3.48, 36.67], [1.3, 7.6, 35.95], [-0.03, 5.71, 35.64], [2.39, 6.06, 34.74], [1.06, 4.18, 34.44], [4.68, 0.06, 33.69], [0.33, 6.23, 33.21], [2.47, 6.22, 32.45], [0.94, 3.97, 32.18], [1.39, 7.77, 31.22], [-0.1, 5.56, 30.98], [2.04, 5.58, 30.11], [0.68, 3.47, 29.78], [1.09, 7.53, 28.88], [-0.23, 5.56, 28.7]], "largest_force_eV_per_A": 0.054}, "notes_on_the_results": {"known_limit": "Against measurements of liquid metals on crystals with a gap, this method's works of separation did worse than predicting no change. They are those of ideal, clean faces, and can be many times the measured ones, above all on diamond, SiC and nitrides. ", "warnings": ["Bi₁₂SiO₂₀'s bare levels, and so the dipole, are those of its partly filled plane, and may be far from a real surface's. So may the line-up, where the crystals hardly bond.", "The joined cell has rearranged, moving an atom of O in Bi₁₂SiO₂₀ by 1.8 Å, and another search could end elsewhere.", "The crystals have begun to react or mix, and the values include that. These atoms have lost at least half of their shortest bonds to their own crystal, and are bonded to the other: 1 Bi of Bi₁₂SiO₂₀ (from O to Co), 1 O of Bi₁₂SiO₂₀ (from Bi to Si) and 1 O of Bi₁₂SiO₂₀ (from Bi to Co).", "Co₂Si relaxed to a volume 6% under that of the measured structure from which it started."]}, "run_times": ["structure search with the learned potential PET-MAD and D3 (195 atoms): 789 s on 16 vCPUs (AMD EPYC).", "r²SCAN+rVV10 potentials and edges of a bulk crystal in our DFT code (33 atoms): 11 s on 16 vCPUs (AMD EPYC).", "HSE06 band edges of a bulk crystal in our DFT code (33 atoms): 18 s on 60 vCPUs (AMD EPYC).", "r²SCAN+rVV10 relaxation of a slab in our DFT code, 3 runs (96 to 195 atoms): 63 to 722 s each on 16 vCPUs (AMD EPYC).", "r²SCAN+rVV10 single point of a slab in our DFT code (195 atoms): 284 s on 60 vCPUs (AMD EPYC).", "r²SCAN+rVV10 single point of a slab in our DFT code, 2 runs (96 to 99 atoms): 143 to 186 s each on 16 vCPUs (AMD EPYC, Intel Xeon)."]}